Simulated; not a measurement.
{"formula": "RbPdF3", "space_group": "Pm-3m", "property": "infrared spectrum", "method": {"name": "r²SCAN, from the harmonic vibrations at Γ and the Born charges, with those charges from Berry phases, and with the electronic permittivity in HSE06", "program": "dft", "known_error": "In our tests of r²SCAN on 200 measured infrared and Raman lines of 41 crystals, half of the frequencies were within 1.6% and nine in ten within 7%, soft ones worst, but no intensity was compared with a measurement; none of those tests was on a magnet."}, "notes": ["In our tests HSE06's electronic permittivity was 5% below the measured one in MnO, and 7 to 25% below PBEsol+U's in four oxides.", "By symmetry, the optical modes are 3T1u, seen in infrared spectra alone; and T2u, seen in neither.", "Only a few kinds of bond are examined in naming a mode's motion, so it may also stretch others.", "The lines are at their harmonic, transverse frequencies. Stability away from Γ wasn't calculated. Intensities are areas, averaged over directions and for a mole of the formula as it's written. A relative one has the largest as 100, and is null where symmetry forbids the line. Only the main shares of the kinetic energy are given.", "The remaining notes are on the crystal's structure and ground state.", "r²SCAN can choose the wrong magnetic order, or give one to a crystal that really has none."], "caution": "The crystal's structure or ground state is in some doubt; see the notes after the results.", "structure": {"cell": {"a": 4.3}, "sites": [["Rb", "1a", 0, 0, 0], ["Pd", "1b", 0.5, 0.5, 0.5], ["F", "3c", 0, 0.5, 0.5]], "relaxed_in": "r²SCAN", "starting_structure": "a calculated one from the Materials Project"}, "values": {"infrared_active_lines": 3, "strongest_line_cm-1": 431, "its_intensity_km_per_mol": 950, "total_intensity_km_per_mol": 1176, "highest_polar_longitudinal_frequency_cm-1": 504, "lines": [{"frequency_cm-1": 85, "symmetry": "T1u", "relative_intensity": 7, "raman_active": false, "kinetic_energy": "Rb 65%, Pd 25%"}, {"frequency_cm-1": 167, "symmetry": "T2u", "relative_intensity": null, "raman_active": false, "kinetic_energy": "F 100%"}, {"frequency_cm-1": 193, "symmetry": "T1u", "relative_intensity": 16, "raman_active": false, "kinetic_energy": "F 82%, Pd 18%"}, {"frequency_cm-1": 431, "symmetry": "T1u", "relative_intensity": 100, "raman_active": false, "kinetic_energy": "F 86%", "motion": "stretches Pd–F"}]}, "ground_state": {"method": "r²SCAN", "program": "dft", "energy_above_hull_meV_per_atom": 0, "magnetic_order": "antiferromagnetic"}, "notes_on_the_results": {"notes": ["The Born charges, as means over directions and each element's atoms, are 1.26 for Rb, 2.44 for Pd and −1.23 for F. A line's dipole needn't follow from the mean Born charges, since their principal values run from −2.28 to −0.71 for F. A flat surface's strongest phonon polariton, at which the permittivity is −1, lies at 487 cm⁻¹.", "The remaining notes are on the crystal's structure and ground state.", "Learned potentials relaxed some other structures of this formula and put them higher, and DFT didn't calculate them, so one may still be lower.", "Without a U, the gap in r²SCAN of a compound with moments on an open d shell can be several times too narrow."]}, "run_times": {"this_property": ["r²SCAN finite-difference Γ-point phonons with their ground state (10 atoms, 5×5×5 k-mesh, spin-polarised): 27 s on 16 vCPUs (AMD EPYC).", "r²SCAN single point with Berry-phase polarisation, 5 runs (10 atoms, 5×5×5 k-mesh, spin-polarised): 6 to 20 s each on 4 vCPUs (AMD EPYC), summing to 65 s.", "HSE06 single point (10 atoms, 3×3×3 k-mesh, spin-polarised): 14 s on 16 vCPUs (AMD EPYC).", "HSE06 DFPT permittivity and Born charges with their ground state (10 atoms, 3×3×3 k-mesh, further k-points of its own for the field's response, spin-polarised): 67 s on 16 vCPUs (AMD EPYC).", "Together these used 33 vCPU-minutes."]}}